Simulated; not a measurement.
{"material": "amorphous SiO₂/largely crystalline HfO₂ with an oxide layer of 75% Pm and 25% Eu", "family": "dipole layers between amorphous silica and largely crystalline hafnia", "design": {"dopant": "Eu", "codopant": "Pm", "share": 75}, "added_cations_1e14_per_cm2": {"Eu": 1.81, "Pm": 5.44}, "method": "Learned potentials made this structure. NEP89 quenched the two films, and PET-MAD relaxed them, and then, with every mass set to 25 u, melted the middle of the stack at 5000 K, held it at 3200 K for 4.5 ps, cooled it to 1400 K in 9 ps and then to 100 K, and relaxed it. r²SCAN in VASP at 420 eV (PAW, Γ point, dipole correction) then relaxed it for up to 12 steps, towards 0.12 eV/Å. Atoms tagged 0 stayed where the potentials put them, and those tagged 2 moved as one body. A threshold shift is the vacuum step of a blank, which is the same stack with a layer of HfO₂, less this stack's. The learned potential is poor for open 4f shells, so it melted Y in place of Eu, and only the DFT relaxation tells the two apart. There Eu is trivalent, with its 4f electrons held in the core, so their levels are left out of the gap. The learned potential is poor for open 4f shells, so it melted La in place of Pm, and only the DFT relaxation tells the two apart. There Pm is trivalent, with its 4f electrons held in the core, so their levels are left out of the gap. Our DFT code has no PAW file of Eu, Gd or Yb with 4f in the core, so VASP calculated these cells. The undoped ones are our DFT code's.", "check_against_measurements": "This method missed its check: for six elements, differences between mean shifts were 0.32 V off, where 0.25 was allowed and predicting no change gives 0.44. That supports a large change's direction, and not its size. The other quantities are unchecked. No measured shift was compared for Eu. No measured shift was compared for Pm.", "limits": "There is no silicon channel, gate metal or fixed charge, and the layer was put at the interface by hand. The potentials have no explicit long-range electrostatics. PET-MAD's energies favour large dipoles more than r²SCAN's do, so it probably exaggerates differences between layers. The slab's free faces can set its gap. The melt's height is fixed by an assumed volume for each oxide, which the added thickness mostly repeats.", "note": "This is one small glass. Its step scatters from glass to glass by 0.6 to 1.2 V, depending on the layer, so only the mean of many is a prediction. A state's shares are of its weight inside VASP's PAW spheres, and another division would give other shares.", "caution": "Some of these results are doubtful; see the notes after them.", "zero_of_the_shifts": "The blank only adds HfO₂ to HfO₂, which should shift nothing, yet its vacuum step lies 0.26 ± 0.05 V from that of the stack with no layer, for an unknown cause. So the zero of these shifts is unsure by about that much, and those from the blank were mostly more negative than the measured ones.", "threshold_shift_of_all_cells_V": {"mean": -0.5, "standard_error": 0.063, "cells": 128, "mean_from_the_stack_with_no_layer": -0.236}, "r2SCAN": {"vacuum_step_hafnia_less_silica_eV": -1.266, "slab_gap_eV": 4.32, "highest_filled_state_shares": {"Si": 0.0, "O": 0.92, "Hf": 0.01, "Pm": 0.03, "Eu": 0.04}, "lowest_empty_state_shares": {"Si": 0.0, "O": 0.14, "Hf": 0.86, "Pm": 0.0, "Eu": 0.0}, "threshold_shift_V": -0.876, "largest_force_left_eV_per_angstrom": 0.071, "dopants": {"Eu": {"effective_coordination_number": 4.92, "oxygen_bond_angstrom": 2.298, "share_of_its_oxygens_on_Si": 0.4, "share_of_its_oxygens_on_Hf": 0.4}, "Pm": {"effective_coordination_number": 5.18, "oxygen_bond_angstrom": 2.346, "share_of_its_oxygens_on_Si": 0.35, "share_of_its_oxygens_on_Hf": 0.57}}, "Si_O_Si_bridges": 43, "oxygens_on_one_Si": 10, "O_O_bonds": 0}, "structure_from_the_learned_potentials": {"cell_angstrom": [10.5, 10.5, 29.0], "elements": "Si Si O O O Si O Si Si O O Si O O Si O O O O O O Si O O Si Si Si Si O O O Si O O O O Si O Si O O O O O Si O O O Si O O Si O Si O O Si O O O Si O Si O O O O O Si O Si O Hf O Hf O O O O O O O O O Hf Hf Hf Hf O O O O O O O Hf Hf Hf O O O O O Hf Hf O O O O Hf O Hf O O O Hf O Hf Hf O Hf O O Hf O O O O Hf Hf Hf O Hf O O O O O Hf O Hf O O O O O Pm Eu O O Pm Eu O O O O O Pm Pm O Pm O O Pm", "tags": "11010011101110000100101101000010011000100000001101111100010111110011101111111111112121212122211211222122222122221212212212121221212111212111122211111111111111111111", "positions_angstrom": [[1.538, 3.451, 13.688], [5.752, 7.519, 9.307], [6.332, 1.3, 5.007], [5.684, 4.013, 13.012], [5.314, 8.679, 8.214], [4.929, 1.329, 5.86], [4.829, 2.321, 11.096], [8.517, 3.927, 10.394], [1.305, 0.669, 12.316], [9.841, 3.925, 6.734], [7.343, 3.112, 11.135], [6.937, 10.311, 12.801], [0.956, 2.113, 13.011], [1.359, 10.039, 5.253], [8.41, 9.022, 7.201], [3.289, 8.158, 5.434], [5.456, 6.79, 6.23], [8.529, 5.456, 10.988], [3.045, 9.826, 7.446], [9.927, 9.384, 6.772], [4.541, 6.604, 9.821], [8.284, 3.799, 7.196], [2.367, 2.416, 10.351], [1.047, 9.913, 13.255], [10.483, 0.13, 5.899], [9.463, 6.66, 11.598], [7.74, 1.018, 5.781], [6.879, 6.454, 6.925], [4.402, 2.863, 5.941], [0.426, 1.409, 6.769], [0.484, 0.856, 10.886], [3.821, 6.833, 6.213], [3.861, 0.31, 5.17], [6.39, 1.367, 12.904], [0.324, 4.307, 14.47], [8.003, 7.577, 6.596], [0.567, 2.962, 7.16], [3.082, 6.84, 7.691], [0.706, 2.369, 10.254], [7.867, 2.301, 6.768], [8.279, 9.181, 8.793], [9.19, 0.723, 5.028], [6.716, 6.516, 8.544], [3.444, 5.372, 5.586], [4.472, 10.071, 8.22], [1.948, 3.514, 6.586], [5.976, 5.26, 16.636], [4.085, 0.215, 9.676], [2.856, 9.693, 5.816], [2.217, 4.508, 12.638], [9.963, 3.279, 10.867], [3.437, 5.798, 8.918], [6.642, 8.051, 10.55], [9.258, 3.995, 15.043], [8.104, 3.951, 8.787], [0.556, 2.949, 8.778], [3.469, 4.04, 6.536], [9.362, 7.954, 10.623], [7.447, 10.14, 6.563], [7.952, 10.198, 14.055], [6.065, 2.756, 12.078], [2.938, 0.547, 12.004], [2.061, 5.838, 11.642], [2.331, 5.439, 10.046], [3.98, 4.497, 8.041], [5.157, 0.792, 7.394], [0.484, 6.205, 11.733], [7.833, 10.107, 11.394], [3.585, 1.38, 10.732], [7.414, 4.981, 6.5], [8.076, 8.892, 10.359], [8.807, 7.207, 12.96], [7.744, 6.637, 19.869], [2.4, 7.95, 20.382], [7.828, 1.273, 19.694], [5.942, 2.204, 20.089], [8.16, 5.106, 14.63], [0.66, 8.264, 18.455], [9.645, 7.227, 16.434], [7.141, 7.569, 15.317], [4.669, 4.912, 19.095], [9.643, 0.128, 19.544], [2.402, 9.524, 23.985], [5.908, 7.486, 20.313], [2.4, 2.84, 22.459], [2.454, 4.139, 18.634], [5.899, 8.089, 22.465], [9.18, 9.106, 18.164], [4.15, 6.686, 21.979], [9.424, 2.603, 20.262], [9.402, 9.52, 23.989], [7.65, 9.208, 22.172], [2.399, 1.464, 23.932], [5.556, 2.594, 16.293], [4.211, 10.417, 18.407], [4.152, 0.175, 23.556], [2.462, 9.286, 18.76], [9.502, 4.024, 18.699], [2.4, 6.714, 23.934], [0.65, 9.207, 22.169], [0.653, 6.686, 21.978], [3.88, 9.792, 15.471], [0.65, 3.957, 22.166], [5.9, 2.841, 22.459], [7.651, 0.173, 23.558], [2.398, 4.272, 23.986], [7.649, 6.688, 21.978], [1.493, 7.646, 14.888], [4.149, 1.436, 21.975], [7.651, 5.424, 23.558], [0.653, 1.436, 21.973], [9.401, 2.84, 22.459], [0.633, 5.419, 18.304], [5.902, 4.269, 23.988], [7.402, 10.367, 18.378], [4.15, 5.424, 23.56], [7.652, 1.436, 21.974], [7.919, 6.153, 16.481], [0.651, 5.423, 23.557], [9.401, 6.711, 23.932], [0.785, 1.318, 19.705], [4.151, 3.958, 22.171], [3.913, 2.638, 18.253], [9.401, 8.09, 22.463], [2.449, 2.659, 20.322], [4.154, 9.21, 22.168], [9.4, 1.46, 23.928], [9.296, 7.93, 20.258], [2.402, 8.09, 22.462], [4.037, 1.352, 19.83], [0.651, 0.175, 23.555], [8.911, 2.471, 14.912], [4.082, 6.637, 19.865], [0.75, 2.907, 18.393], [5.9, 9.518, 23.993], [9.431, 4.494, 16.624], [9.401, 4.27, 23.986], [2.346, 5.492, 20.102], [5.918, 3.71, 17.97], [1.545, 0.408, 17.918], [0.628, 6.72, 19.864], [5.902, 1.458, 23.926], [7.651, 3.958, 22.169], [5.898, 6.709, 23.934], [5.795, 9.17, 12.952], [2.994, 7.003, 12.17], [7.565, 1.072, 15.976], [3.05, 8.549, 13.709], [4.541, 6.995, 14.639], [7.837, 2.593, 18.134], [5.237, 8.278, 16.52], [0.986, 6.027, 16.167], [2.674, 2.973, 14.719], [3.689, 7.676, 18.171], [7.586, 5.065, 18.546], [7.672, 7.642, 18.089], [9.472, 5.412, 20.164], [4.461, 4.585, 14.952], [3.254, 1.258, 16.359], [2.782, 4.848, 16.791], [9.82, 8.754, 14.568], [9.33, 10.051, 16.477], [2.381, 0.102, 20.3], [6.46, 6.89, 13.18]]}, "structure_after_r2SCAN": {"cell_angstrom": [10.5, 10.5, 29.0], "elements": "Si Si O O O Si O Si Si O O Si O O Si O O O O O O Si O O Si Si Si Si O O O Si O O O O Si O Si O O O O O Si O O O Si O O Si O Si O O Si O O O Si O Si O O O O O Si O Si O Hf O Hf O O O O O O O O O Hf Hf Hf Hf O O O O O O O Hf Hf Hf O O O O O Hf Hf O O O O Hf O Hf O O O Hf O Hf Hf O Hf O O Hf O O O O Hf Hf Hf O Hf O O O O O Hf O Hf O O O O O Pm Eu O O Pm Eu O O O O O Pm Pm O Pm O O Pm", "tags": "11010011101110000100101101000010011000100000001101111100010111110011101111111111112121212122211211222122222122221212212212121221212111212111122211111111111111111111", "positions_angstrom": [[1.661, 3.296, 13.605], [5.741, 7.509, 9.307], [6.332, 1.3, 5.007], [5.753, 3.921, 13.016], [5.314, 8.679, 8.214], [4.929, 1.329, 5.86], [4.752, 2.244, 11.197], [8.471, 3.851, 10.396], [1.216, 0.548, 12.21], [9.841, 3.925, 6.734], [7.285, 2.993, 11.057], [6.966, 10.18, 12.802], [0.987, 2.005, 12.921], [1.359, 10.039, 5.253], [8.41, 9.022, 7.201], [3.289, 8.158, 5.434], [5.456, 6.79, 6.23], [8.45, 5.36, 11.052], [3.045, 9.826, 7.446], [9.927, 9.384, 6.772], [4.527, 6.59, 9.809], [8.284, 3.799, 7.196], [2.328, 2.325, 10.359], [0.893, 9.784, 13.104], [10.483, 0.13, 5.899], [9.452, 6.561, 11.56], [7.74, 1.018, 5.781], [6.879, 6.454, 6.925], [4.402, 2.863, 5.941], [0.426, 1.409, 6.769], [0.42, 0.773, 10.781], [3.821, 6.833, 6.213], [3.861, 0.31, 5.17], [6.416, 1.234, 12.852], [0.459, 4.154, 14.388], [8.003, 7.577, 6.596], [0.567, 2.962, 7.16], [3.082, 6.84, 7.691], [0.667, 2.313, 10.228], [7.867, 2.301, 6.768], [8.279, 9.181, 8.793], [9.19, 0.723, 5.028], [6.716, 6.516, 8.544], [3.444, 5.372, 5.586], [4.472, 10.071, 8.22], [1.948, 3.514, 6.586], [6.14, 5.031, 16.431], [4.098, 0.185, 9.68], [2.856, 9.693, 5.816], [2.286, 4.387, 12.557], [9.915, 3.199, 10.854], [3.425, 5.787, 8.907], [6.657, 7.993, 10.549], [9.362, 3.904, 14.894], [8.104, 3.951, 8.787], [0.556, 2.949, 8.778], [3.469, 4.04, 6.536], [9.367, 7.794, 10.504], [7.447, 10.14, 6.563], [7.935, 10.074, 14.091], [6.07, 2.645, 12.079], [2.862, 0.371, 11.94], [2.033, 5.715, 11.583], [2.305, 5.357, 9.986], [3.98, 4.497, 8.041], [5.157, 0.792, 7.394], [0.44, 6.008, 11.697], [7.915, 9.984, 11.426], [3.548, 1.3, 10.747], [7.414, 4.981, 6.5], [8.111, 8.8, 10.344], [8.829, 7.231, 12.884], [7.883, 6.525, 19.663], [2.581, 7.849, 20.148], [8.015, 1.149, 19.485], [6.103, 2.102, 19.845], [8.336, 5.07, 14.446], [0.837, 8.178, 18.245], [9.704, 7.19, 16.312], [7.188, 7.419, 15.182], [4.832, 4.802, 18.884], [9.821, 0.033, 19.292], [2.563, 9.393, 23.748], [6.057, 7.378, 20.117], [2.561, 2.709, 22.222], [2.592, 4.032, 18.436], [6.06, 7.958, 22.228], [9.315, 8.962, 17.95], [4.311, 6.555, 21.742], [9.582, 2.492, 20.059], [9.562, 9.389, 23.753], [7.811, 9.077, 21.935], [2.56, 1.333, 23.695], [5.723, 2.346, 16.185], [4.396, 10.32, 18.216], [4.313, 0.044, 23.32], [2.645, 9.19, 18.529], [9.648, 3.925, 18.523], [2.561, 6.583, 23.698], [0.811, 9.076, 21.932], [0.814, 6.556, 21.741], [4.02, 9.683, 15.347], [0.811, 3.826, 21.93], [6.061, 2.71, 22.223], [7.812, 0.042, 23.321], [2.559, 4.142, 23.749], [7.81, 6.557, 21.742], [1.512, 7.684, 14.756], [4.31, 1.306, 21.739], [7.812, 5.293, 23.321], [0.814, 1.305, 21.737], [9.562, 2.709, 22.222], [0.781, 5.312, 18.122], [6.063, 4.138, 23.752], [7.569, 10.255, 18.179], [4.311, 5.293, 23.323], [7.813, 1.305, 21.738], [8.012, 6.042, 16.342], [0.812, 5.292, 23.32], [9.562, 6.58, 23.695], [0.954, 1.209, 19.466], [4.312, 3.827, 21.934], [4.048, 2.539, 18.063], [9.562, 7.959, 22.226], [2.599, 2.549, 20.105], [4.314, 9.079, 21.931], [9.561, 1.329, 23.691], [9.442, 7.827, 20.022], [2.562, 7.959, 22.225], [4.185, 1.241, 19.616], [0.812, 0.044, 23.318], [8.958, 2.397, 14.77], [4.247, 6.524, 19.637], [0.886, 2.82, 18.201], [6.061, 9.387, 23.757], [9.512, 4.421, 16.475], [9.562, 4.14, 23.75], [2.508, 5.407, 19.87], [6.071, 3.537, 17.822], [1.791, 0.363, 17.702], [0.792, 6.629, 19.639], [6.062, 1.327, 23.69], [7.812, 3.827, 21.932], [6.059, 6.578, 23.698], [5.836, 9.016, 12.909], [2.923, 6.929, 12.052], [7.764, 0.982, 15.913], [3.085, 8.544, 13.517], [4.604, 6.774, 14.49], [8.025, 2.466, 17.937], [5.288, 8.112, 16.249], [1.095, 5.961, 15.969], [2.834, 2.79, 14.592], [3.871, 7.572, 17.949], [7.702, 4.929, 18.402], [7.757, 7.522, 17.905], [9.629, 5.331, 19.949], [4.554, 4.46, 14.895], [3.529, 1.151, 16.229], [2.934, 4.74, 16.605], [9.846, 8.672, 14.475], [9.51, 9.982, 16.324], [2.535, -0.012, 20.074], [6.548, 6.774, 13.124]]}, "notes_on_the_results": {"known_limit": "Where our DFT code holds a lanthanide's 4f shell in the core, it uses pslibrary's PAW files with an added f projector. That projector was set by agreement with VASP, so a repeat in VASP isn't wholly independent. "}, "run_times": ["melt and quench of 2 cells with the learned potential PET-MAD, 64 runs (164 atoms): 1,916 to 7,999 s each on 4 vCPUs (AMD EPYC, Intel Xeon).", "r²SCAN relaxation in VASP, 128 runs (164 atoms): 861 to 7,116 s each on 16 vCPUs (AMD EPYC, Intel Xeon).", "HSE06 single point in VASP, 4 runs (164 atoms): 1,146 to 2,007 s each on 16 vCPUs (AMD EPYC)."]}